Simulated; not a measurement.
{"material": "amorphous Si oxynitride with 11% N", "nominal_atomic_percent": {"N": 7.2, "O": 58.27, "Si": 34.53}, "how_its_cells_were_made": "The learned potential PET-MAD-S 1.6 cooled 6 melts of about 100 atoms (starting temperature 4200 to 4500 K) at 93 to 99 K/ps, with its pressure corrected to DFT's, to 45% of their starting temperature, and then to 300 K in a few ps. VASP, in r²SCAN+rVV10 without spin, then relaxed each glass's atoms and volume at 0 K. Springs kept the hot anions from pairing. So fast a quench leaves more disorder than a real glass has, and the composition may really crystallise or unmix.", "cell": "Number 2 of 6. One cell's values scatter about the glass's.", "atoms_in_the_cell": {"N": 6, "O": 57, "Si": 33}, "structure": {"method": "A learned potential's quench, last relaxed in r²SCAN+rVV10 by our DFT code.", "cubic_cell_side_angstrom": 10.939, "positions_angstrom": {"N": [[10.3, 2.34, 2.4], [3.12, 4.89, 5.68], [0.79, 4.04, 4.16], [9.85, 5.07, 1.94], [8.88, 7.43, 6.13], [0.89, 1.36, 10.66]], "O": [[2.69, 3.59, 10.5], [6.62, 8.52, 7.31], [3.55, 10.91, 4.09], [3.1, 0.16, 6.63], [5.05, 0.69, 0.41], [6.96, 0.25, 9.61], [8.0, 9.2, 3.6], [6.28, 6.99, 5.28], [3.48, 5.61, 1.17], [2.1, 6.18, 7.92], [9.2, 3.96, 10.28], [5.19, 2.13, 9.2], [2.79, 8.22, 9.39], [5.52, 0.58, 5.78], [9.07, 9.11, 8.22], [8.31, 6.3, 10.85], [0.25, 7.75, 9.03], [10.44, 8.14, 4.05], [7.84, 4.89, 5.66], [5.62, 3.11, 4.83], [4.59, 8.58, 0.25], [8.24, 10.16, 5.98], [1.53, 6.03, 10.49], [9.81, 0.07, 3.99], [2.47, 1.76, 8.65], [9.22, 8.03, 1.63], [0.61, 6.36, 5.6], [4.52, 4.92, 3.41], [4.49, 6.86, 7.14], [1.66, 2.43, 6.29], [7.31, 0.85, 4.04], [7.65, 2.27, 6.13], [4.2, 2.54, 6.89], [8.32, 6.6, 3.68], [4.36, 10.4, 9.26], [0.2, 8.78, 6.61], [0.53, 10.79, 1.96], [9.73, 1.68, 8.92], [4.57, 9.05, 5.7], [9.15, 3.88, 7.66], [6.6, 7.48, 1.53], [4.33, 7.54, 2.73], [1.11, 1.19, 4.11], [2.71, 1.28, 1.83], [4.1, 4.59, 8.34], [6.47, 3.9, 7.71], [7.66, 8.95, 10.67], [2.24, 6.26, 3.5], [0.31, 10.42, 8.76], [0.53, 3.56, 9.04], [2.45, 10.12, 0.24], [5.18, 1.46, 2.75], [9.49, 10.79, 10.69], [3.2, 2.64, 4.11], [5.49, 9.83, 2.34], [1.32, 4.19, 1.58], [7.42, 0.27, 1.27]], "Si": [[3.54, 9.37, 10.25], [1.69, 7.04, 9.24], [1.65, 2.6, 9.76], [9.88, 3.29, 8.96], [10.69, 9.02, 8.16], [1.47, 2.61, 4.7], [8.35, 10.57, 4.4], [8.17, 8.82, 6.91], [1.63, 5.43, 4.75], [7.79, 3.74, 6.79], [3.61, 1.26, 3.14], [9.04, 7.99, 3.23], [7.95, 7.69, 0.68], [10.9, 3.86, 2.48], [2.22, 4.87, 0.47], [4.21, 10.6, 5.55], [1.64, 0.4, 0.94], [5.88, 0.35, 1.75], [2.83, 1.68, 7.11], [10.58, 0.58, 9.76], [5.25, 8.36, 1.7], [10.79, 0.93, 3.03], [3.64, 6.09, 2.7], [10.54, 7.65, 5.6], [5.03, 3.28, 8.09], [9.19, 5.07, 0.5], [6.49, 1.72, 5.14], [7.81, 6.43, 5.2], [3.45, 5.62, 7.25], [4.23, 3.94, 4.65], [7.91, 10.55, 10.78], [5.39, 0.63, 9.78], [5.47, 7.87, 6.37]]}}, "density": {"method": "The volume that VASP's r²SCAN+rVV10 gave after the learned potential's quench.", "known_error": "It was 4% from the measured density (root mean square) in 45 oxide glasses and dense films.", "g_per_cm3": 2.44}, "thermal_conductivity": {"method": "Calculated by the harmonic theory of Allen and Feldman, in r²SCAN+rVV10 without spin, by our plane-wave PAW DFT code. That relaxed the cell's atoms again at its volume, to 0.003 eV/Å, and found its force constants by perturbation theory, at 500 eV and Γ. They were interpolated to 4×4×4 wavevectors, with the long-ranged forces of the Born charges. A mode's diffusivity sums its couplings to the others by the heat flux, and we gave that sum's delta function a Gaussian's standard deviation of 1.6 meV, which is four spacings of the lower half of the modes. The modes have Bose–Einstein statistics, and the structure is frozen at every temperature. Anharmonicity, the long free paths of sound waves, any electrons' heat and a film's interfaces are left out.", "known_error": "It usually reads low, and it failed its check on films. For about 55 bulk oxide glasses at room temperature, it gave a median 0.8 of the measured value, and 0.65 to 1.1 for eight in ten. About a quarter of those were measured as diffusivities, which we multiplied by our own heat capacities. For 19 oxide and nitride films the median was 0.8 too, but that range was 0.5 to 1.6, and it predicted the changes between one laboratory's films no better than assuming none. In–Zn and In–Ga–Zn oxides read 0.45 to 0.75, and no oxide of Hf or Zr could be checked. Other temperatures are nearly unchecked, and the cold values can be much lower still, as Si₃N₄'s was at 100 K.", "at_300_k_w_per_m_k": 0.998, "along_x_y_and_z_at_300_k_w_per_m_k": [0.914, 1.17, 0.915], "by_temperature_w_per_m_k": {"100 K": 0.462, "150 K": 0.665, "200 K": 0.81, "250 K": 0.917, "300 K": 0.998, "400 K": 1.11, "500 K": 1.18, "600 K": 1.23}}, "dielectric_response": {"method": "Perturbation theory in r²SCAN+rVV10 by our DFT code, on a shifted 2×2×2 mesh, with the ions' part from the harmonic modes at Γ. One soft mode can dominate that part in a cell.", "known_error": "These weren't themselves checked against measurements. In 356 oxide cells both constants were a median 2% above those of a method in VASP, whose static constant erred by about 25% against measured oxides. That one was 1.6 to 1.8 times too high for five of nine films with much La or Zr, and only 0.4 to 0.6 of the four highest measured constants, those of Nb₂O₅, SrTa₂O₆, LaLuO₃ and a bismuth borate.", "electronic_dielectric_constant": 2.38, "static_dielectric_constant": 4.38, "mean_born_charges_e": {"N": -1.87, "O": -1.65, "Si": 3.19}}, "run_times": ["r²SCAN+rVV10 relaxation, perturbation theory with a field and Allen–Feldman sums in our DFT code (96 atoms): 377 s on 16 vCPUs (AMD EPYC)."]}